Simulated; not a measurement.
{"material": "amorphous Si₉₄Al₆ oxynitride with 88% N", "family": "silicate glasses and oxynitrides", "design": {"base": "Si", "second": "Al", "second_percent": 6, "third": null, "third_percent": 0, "fourth": null, "fourth_percent": 0, "nitrogen": 88}, "nominal_atomic_percent": {"Al": 2.53, "N": 50.84, "O": 6.93, "Si": 39.7}, "method": "One cell of this glass, which learned potentials quenched from the melt and DFT then relaxed. One cell's values scatter about the glass's. Springs kept the hot anions from pairing. So fast a quench leaves more disorder than a real glass has, and the composition may really crystallise or unmix. VASP then calculated the cells in r²SCAN+rVV10 at one k-point, without spin. A cell counts as relaxed if no force is over 0.15 eV/Å. A learned potential proposes how the ions follow a strain or a field, and directions in which it slides are pinned. That can leave one cell's modulus a fifth too high. The moduli are Voigt's averages, an upper bound. Neighbours are counted within 1.32 times the cation's usual distance to its three nearest anions, and their means are over the cations. The mean bond length averages each kind of bond's median. The formation energy is from the elements' crystals and molecules, whose runs had their own cutoff and k-meshes, with no correction. The electrons' responses are plain r²SCAN's. The spectrum is of independent electrons on a finer mesh, with the empty bands raised by HSE06's shift. Tauc's line is fitted where α is 30,000 to 200,000 per cm, and no gap is given where it ends well below the cells' lowest transitions. The index is at 633 nm, from ε∞ in a finite field, with that spectrum's dispersion.", "check_against_measurements": {"summary": "Against measurements on dense films and bulk glasses of oxides and oxynitrides, this method's mean error, and its root-mean-square error in a change, were: density 1% low and 5% (45 cases); Young's modulus 18% low and 21% (29 cases); index 1% high and 3% (34 cases); dielectric constant κ 3% low and 37% (76 cases); Tauc gap 13% low and 23% (31 cases, and 1 with no value). Over amorphous materials of all sorts, they were 1% high and 2% for 50 bond lengths, and 1% high and 13% for 53 coordination numbers. No formation energy or thermal conductivity was compared.", "properties": {"density": {"bar": "met", "least_change_taken_as_resolved": "12%"}, "Young's modulus": {"bar": "missed, with an error in a change of 21% (23% among films), against a bar of 11% and 64% for predicting no change", "least_change_taken_as_resolved": "26%"}, "refractive index": {"bar": "missed, with an error in a change of 4.1% among films, against a bar of 3.5% and 19% for predicting no change", "least_change_taken_as_resolved": "7%"}, "dielectric constant κ": {"bar": "missed, with an error in a change of 37% (45% among films), against a bar of 15% and 90% for predicting no change", "least_change_taken_as_resolved": "57%"}, "Tauc gap": {"bar": "missed, with an error in a change of 23%, against a bar of 9% and 39% for predicting no change", "least_change_taken_as_resolved": "26%"}, "mean bond length": {"bar": "missed, with an error in a change of 2.7% among films, against a bar of 2% and 22% for predicting no change", "least_change_taken_as_resolved": "4%"}, "mean coordination number": {"bar": "missed, with an error in a change of 13% (15% among films), against a bar of 10% and 69% for predicting no change", "least_change_taken_as_resolved": "17%"}}}, "atoms_in_the_cell": {"Al": 2, "N": 52, "O": 7, "Si": 41}, "density_g_per_cm3": 3.118, "youngs_modulus_gpa": 248.197, "mean_coordination": 4.0, "mean_bond_length_angstrom": 1.738, "formation_energy_ev_per_atom": -1.279, "bulk_modulus_gpa": 179.71, "shear_modulus_gpa": 97.729, "failures": [], "structure_from_the_learned_potential": {"cubic_cell_side_angstrom": 10.295, "positions_angstrom": {"Al": [[6.74, 1.98, 7.401], [5.252, 3.937, 6.456]], "N": [[8.212, 1.816, 6.442], [7.04, 7.267, 6.931], [3.357, 5.139, 10.032], [7.094, 8.631, 9.3], [1.689, 1.552, 4.02], [5.809, 2.465, 1.356], [9.382, 4.089, 2.242], [4.627, 9.922, 8.045], [6.442, 0.754, 3.496], [10.076, 2.212, 0.002], [2.471, 2.628, 1.28], [5.22, 8.736, 3.283], [5.359, 1.987, 6.149], [9.833, 7.374, 6.035], [3.742, 4.543, 7.254], [2.87, 7.99, 9.113], [0.303, 1.88, 6.495], [9.178, 6.701, 1.424], [1.881, 3.223, 8.948], [6.851, 3.795, 3.645], [9.263, 4.248, 5.112], [9.431, 4.024, 7.855], [4.442, 7.499, 0.935], [4.273, 2.35, 3.538], [6.373, 6.325, 2.606], [8.088, 1.053, 1.451], [10.055, 10.043, 5.106], [9.31, 9.932, 10.183], [0.357, 6.35, 3.662], [5.625, 5.463, 5.465], [1.622, 8.553, 6.96], [4.862, 2.871, 9.003], [1.911, 0.386, 9.743], [1.258, 5.659, 7.678], [5.553, 10.107, 0.776], [4.273, 10.202, 5.182], [3.135, 10.195, 2.189], [7.91, 8.823, 2.482], [0.194, 10.175, 2.438], [9.875, 7.558, 8.958], [4.4, 4.708, 2.16], [7.777, 3.373, 10.017], [8.115, 6.446, 4.172], [8.832, 9.533, 7.353], [1.971, 8.732, 4.159], [7.748, 5.93, 9.28], [3.59, 6.977, 3.465], [1.792, 5.284, 2.137], [5.115, 6.695, 8.421], [4.126, 7.817, 6.158], [10.195, 4.948, 10.167], [6.931, 1.159, 9.158]], "O": [[6.814, 3.856, 7.499], [2.8, 1.393, 6.781], [1.59, 8.353, 1.16], [1.884, 3.667, 5.644], [9.166, 1.928, 3.804], [7.38, 9.073, 5.117], [2.23, 6.03, 5.285]], "Si": [[8.207, 8.281, 6.259], [9.564, 5.983, 4.883], [1.783, 2.068, 5.709], [0.585, 7.242, 7.558], [9.305, 3.607, 0.614], [3.938, 6.746, 9.745], [0.835, 8.746, 5.423], [3.535, 3.887, 8.82], [2.336, 4.985, 6.472], [9.001, 9.879, 1.616], [8.602, 3.453, 3.652], [0.11, 0.875, 3.825], [4.535, 9.116, 1.73], [1.546, 1.965, 10.136], [2.903, 1.634, 2.701], [7.915, 7.103, 2.548], [1.996, 9.127, 10.064], [6.679, 5.489, 4.123], [6.445, 0.978, 1.791], [7.934, 4.374, 8.592], [8.619, 1.264, 10.123], [5.385, 3.424, 2.683], [6.127, 2.648, 10.014], [2.948, 4.369, 1.282], [4.718, 6.432, 2.301], [9.232, 6.376, 10.057], [0.627, 4.379, 8.68], [2.094, 6.189, 3.65], [6.758, 9.375, 3.662], [6.737, 7.128, 8.62], [3.356, 8.567, 7.537], [3.866, 8.499, 4.484], [5.38, 6.762, 6.594], [5.138, 1.229, 4.515], [8.797, 8.958, 8.952], [1.686, 9.308, 2.53], [5.928, 9.956, 9.357], [4.256, 0.696, 6.718], [0.077, 5.553, 2.154], [9.407, 0.614, 6.452], [9.375, 3.099, 6.418]]}}, "structure_relaxed_by_dft": {"cubic_cell_side_angstrom": 10.29, "positions_angstrom": {"Al": [[6.733, 1.981, 7.407], [5.257, 3.94, 6.456]], "N": [[8.202, 1.81, 6.45], [7.042, 7.253, 6.932], [3.361, 5.134, 10.027], [7.093, 8.628, 9.295], [1.689, 1.552, 4.018], [5.802, 2.46, 1.347], [9.377, 4.085, 2.24], [4.626, 9.919, 8.039], [6.431, 0.747, 3.498], [10.075, 2.209, 10.281], [2.477, 2.623, 1.269], [5.21, 8.72, 3.289], [5.355, 1.997, 6.146], [9.831, 7.369, 6.037], [3.746, 4.55, 7.247], [2.861, 7.981, 9.111], [0.297, 1.869, 6.475], [9.174, 6.699, 1.426], [1.882, 3.223, 8.941], [6.849, 3.789, 3.638], [9.255, 4.248, 5.11], [9.428, 4.018, 7.851], [4.432, 7.499, 0.933], [4.272, 2.347, 3.525], [6.372, 6.322, 2.597], [8.085, 1.062, 1.453], [10.042, 10.029, 5.101], [9.303, 9.923, 10.189], [0.358, 6.356, 3.657], [5.623, 5.46, 5.457], [1.625, 8.548, 6.96], [4.865, 2.872, 8.987], [1.911, 0.382, 9.719], [1.261, 5.658, 7.674], [5.556, 10.096, 0.779], [4.276, 10.197, 5.18], [3.132, 10.196, 2.186], [7.9, 8.824, 2.481], [0.194, 10.176, 2.441], [9.866, 7.552, 8.948], [4.401, 4.711, 2.159], [7.774, 3.373, 10.012], [8.116, 6.432, 4.159], [8.827, 9.527, 7.351], [1.979, 8.746, 4.165], [7.742, 5.922, 9.287], [3.577, 6.978, 3.459], [1.789, 5.279, 2.132], [5.11, 6.702, 8.42], [4.125, 7.817, 6.156], [10.19, 4.946, 10.162], [6.928, 1.162, 9.159]], "O": [[6.814, 3.862, 7.493], [2.797, 1.393, 6.776], [1.573, 8.355, 1.164], [1.883, 3.668, 5.642], [9.159, 1.926, 3.805], [7.378, 9.062, 5.116], [2.22, 6.031, 5.277]], "Si": [[8.204, 8.271, 6.261], [9.565, 5.984, 4.879], [1.78, 2.068, 5.705], [0.591, 7.242, 7.558], [9.301, 3.602, 0.612], [3.935, 6.742, 9.743], [0.841, 8.748, 5.424], [3.532, 3.885, 8.809], [2.34, 4.987, 6.466], [8.995, 9.88, 1.626], [8.597, 3.454, 3.65], [0.109, 0.876, 3.831], [4.53, 9.114, 1.733], [1.55, 1.961, 10.123], [2.899, 1.635, 2.695], [7.909, 7.102, 2.543], [1.992, 9.117, 10.06], [6.676, 5.483, 4.115], [6.441, 0.974, 1.792], [7.934, 4.375, 8.589], [8.618, 1.258, 10.122], [5.382, 3.422, 2.673], [6.127, 2.65, 10.007], [2.945, 4.365, 1.281], [4.716, 6.44, 2.302], [9.228, 6.374, 10.054], [0.629, 4.376, 8.673], [2.091, 6.176, 3.64], [6.746, 9.366, 3.667], [6.736, 7.121, 8.622], [3.356, 8.562, 7.537], [3.856, 8.488, 4.487], [5.375, 6.756, 6.593], [5.133, 1.234, 4.51], [8.796, 8.956, 8.951], [1.684, 9.311, 2.538], [5.925, 9.949, 9.358], [4.256, 0.704, 6.713], [0.076, 5.55, 2.149], [9.395, 0.606, 6.444], [9.366, 3.096, 6.413]]}}, "run_times": ["melt and quench on the learned potential PET-MAD-S 1.6 (with VASP's single points, to correct its pressure), 6 runs (97 to 104 atoms): 4,388 to 7,732 s each on 4 vCPUs (AMD EPYC, Intel Xeon).", "r²SCAN+rVV10 relaxation in VASP, 6 runs (97 to 104 atoms): 171 to 304 s each on 16 vCPUs (AMD EPYC, Intel Xeon).", "r²SCAN response to a field in VASP, 4 runs (97 to 104 atoms): 530 to 992 s each on 16 vCPUs (AMD EPYC, Intel Xeon).", "r²SCAN+rVV10 force constants in VASP, 4 runs (97 to 104 atoms): 451 to 719 s each on 16 vCPUs (AMD EPYC, Intel Xeon).", "r²SCAN+rVV10 elastic constants in VASP, 6 runs (97 to 104 atoms): 397 to 740 s each on 16 vCPUs (AMD EPYC, Intel Xeon).", "HSE06 levels in VASP, 4 runs (97 to 104 atoms): 68 to 169 s each on 16 vCPUs (AMD EPYC, Intel Xeon).", "r²SCAN optical spectrum in VASP, 4 runs (97 to 104 atoms): 245 to 1,041 s each on 16 vCPUs (AMD EPYC)."]}